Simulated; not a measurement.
{"formula": "SrBiS2F", "space_group": "P4/nmm", "property": "point defect", "of": {"defect": "Bi on Sr's site"}, "method": {"name": "HSE06 supercell at one k-point, with the atoms held where r²SCAN+rVV10 left them after a search in PBEsol, and corrected for its size", "program": "VASP 6.6.1, with our DFT code for the band gap and the permittivities, and pydefect 0.10.1 for the correction", "known_error": "This sort of defect wasn't checked systematically, but donors' levels deeper than 0.1 eV were 0.3 eV from measured ones on average, and anion vacancies' 0.5 eV."}, "notes": ["Charges from +3 to +1 were calculated, in a supercell of 80 atoms whose images lie 11.4 Å apart. There, at one mean-value k-point, away from Γ, VASP relaxed eight defect structures with PBEsol, and then, with r²SCAN+rVV10, the best at each charge that the defect held. A relaxation stops, often at its first step in the second functional, once it is predicted to gain under 4 meV more in the first or 8 meV in the second, and that gain is counted. One that runs out of steps may have up to 50 meV left. The size correction (after Kumagai and Oba) uses a static permittivity taken as 15 to over 200 by axis. In our DFT code's perturbation theory with r²SCAN a polar vibration is imaginary, at 76i cm⁻¹, so the crystal has no static permittivity of its own, and that vibration is taken as real and very soft.", "Only the nearest neighbours are listed, so longer bonds may be left out.", "A shallow level's depth isn't the hybrid's own, since the model takes its mass and permittivity from the study in r²SCAN.", "The remaining notes are on the crystal's structure and ground state.", "The ground state's two gaps alone don't show whether spin–orbit coupling has inverted the bands.", "Without spin–orbit coupling, the gap in r²SCAN+rVV10 of a compound of Pb, Bi or Po can be far wider than the real one, as it is in PbTe and Bi₂Te₃.", "With spin–orbit coupling a gap in r²SCAN+rVV10 is usually too narrow, unless the bands are inverted, so it needn't be nearer the real one than the gap without."], "caution": "Some of these results are doubtful; see the notes after them.", "structure": {"origin_choice": 2, "cell": {"a": 4.03, "c": 13.905}, "sites": [["Sr", "2c", 0.25, 0.25, 0.1031], ["Bi", "2c", 0.25, 0.25, 0.6315], ["S", "2c", 0.25, 0.25, 0.3891], ["S", "2c", 0.25, 0.25, 0.81], ["F", "2a", 0.75, 0.25, 0]], "relaxed_in": "r²SCAN+rVV10", "starting_structure": "a measured one from the Crystallography Open Database"}, "values": {"host_band_gap_eV": 1.22, "stable_charges": [1, 0], "further_charges_may_be_stable": true, "transition_levels": [{"charges": "+1/0", "above_valence_band_eV": 1.22, "below_conduction_band_eV": 0.0, "kind": "shallow donor"}]}, "ground_state": {"method": "r²SCAN+rVV10", "program": "our DFT code", "energy_above_hull_meV_per_atom": 0, "magnetic_order": "none"}, "notes_on_the_results": {"notes": ["By its imaginary polar vibration the perfect crystal would distort at 0 K, and these numbers are for the undistorted form.", "VASP then ran HSE06 on one of the defect's structures and on the perfect cell, with the atoms held. Those are the states that were stable in r²SCAN or might become so, and the hybrid hasn't tested any other charge. The valence-band top is the perfect cell's highest level, moved by r²SCAN's step from its k-point to the true top, and the gap of 1.2 eV is HSE06's by our DFT code. These values leave out spin–orbit coupling, which narrows the ground state's gap by 0.51 eV.", "As the Fermi level rises through the gap, the defect's charge goes from +1 to 0. (+1/0) is shallow: no supercell had that charge, and a hydrogen-like model with a calculated band mass of 0.24 free-electron masses binds it by under 0.01 eV. No negative state was found to be stable in the gap.", "Counting from the valence-band top, the study from r²SCAN+rVV10's energies, in the same gap, has (+1/0) shallow, under 0.01 eV from the conduction-band bottom by a hydrogen-like model.", "At a charge of +1, it has 4 F at 2.48 Å and 4 S at 2.89 Å, where Sr had 4 F at 2.47 Å and 4 S at 3.10 Å.", "No run was made at a charge of 0, so a deeper state there isn't ruled out. No run was made at a negative charge, since the search stops where PBEsol shows no level of the defect's own for more electrons, so such a state isn't ruled out."]}, "run_times": {"this_property": ["Our DFT code, r²SCAN single point, 2 runs (10 atoms): 7 s (36 k-points) and 11 s (243 k-points) on 4 vCPUs (AMD EPYC).", "Our DFT code, r²SCAN single point with band energies, 6 runs (10 atoms): from 6 s (36 k-points, bands at 8 k-points) to 10 s (147 k-points, bands at 4 k-points) on 4 vCPUs (AMD EPYC), summing to 48 s.", "Our DFT code, HSE06 single point with band energies (10 atoms, 98 k-points, bands at 1 k-point): 52 s on 16 vCPUs (AMD EPYC).", "Our DFT code, r²SCAN DFPT Γ-point phonons, permittivity and Born charges with their ground state (10 atoms, 128 k-points, 2,000-point k-mesh for the density and further k-points of its own for the field's response): 80 s on 16 vCPUs (AMD EPYC).", "pydefect, finite-size charge corrections, 10 runs: 3 to 4 s each on 4 vCPUs, summing to 35 s.", "Its runs, timed or not, include those on the perfect crystal, and the semilocal search for the defect's structures."]}}